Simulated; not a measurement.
{"material": "amorphous P₀.₆Al₀.₄O₂.₁ on GaN", "family": "amorphous insulators on GaN and silicon carbide", "design": {"channel": "GaN", "host": "P", "guest": "Al", "share": 0.4, "nitrogen": 0}, "what": "one cell of amorphous P₀.₆Al₀.₄O₂.₁", "formula": "Al15O80P23", "method": "Quenched from the melt with the learned potential PET-MAD, which also gave the vibrations, and relaxed with its cell in r²SCAN (our DFT code). The gap with vibrations is from one snapshot, so its difference from the gap at rest is noisy. A gap is at Γ. It passes over one filled level for every 20 anions, and up to as many empty ones that are spread over fewer than ten atoms. The optical permittivity is from r²SCAN in VASP.", "check_against_measurements": {"summary": "Barriers for holes were compared with 18 photoemission values from three groups, mostly of simple oxides on GaN. A change of insulator within one group's values was 0.63 eV off, against 1.03 eV for predicting no change, but among the metal oxides alone it was hardly better than predicting no change. Barriers for electrons failed the same check (1.6 eV off, no better than no change), and oxynitrides, the interface's own dipole and the other properties are unchecked.", "properties": {"barrier for holes": {"bar": "missed, with an error in a change of 0.63 eV, where 0.5 was allowed and predicting no change gives 1.03", "least_change_taken_as_resolved": "0.65 eV"}}, "failed": {"barrier for electrons": "an error in a change of 1.63 eV, against a bar of 0.50 and 1.60 for predicting no change"}}, "known_limit": "Against 12 measured cases on GaN and SiC, ten of this method's conduction edges were within about 0.8 eV, as often high as low. MgO's was about 3 eV too low, and that of an oxide of Al and Ti 1.5 eV too high. So a change in the barrier for electrons between insulators was no better than predicting none.", "caveats": ["By our own rule, a cell is partly crystallised if its cations' strongest Bragg peak is over half a perfect crystal's. Glassy ones have 0.15 to 0.4 of it, and some lie between.", "The hybrid's gaps of these glasses can miss those of real films by about 2 eV either way. Silica's is 9.9 eV against a measured 8.9 (Afanas'ev and Stesmans, 2000), and MgO's barriers on GaN are 2.3 eV for holes and 0.1 for electrons, against a measured 1.2 and 2.8 (Supardan and colleagues, 2019)."], "quench_ps": 13.8, "partly_crystallised": false, "density_g_cm3": 2.112, "optical_permittivity_zz": 2.054, "gap_ev": {"r2scan": 5.359, "hse06": 6.464, "dielectric_dependent_pbe0": 9.711, "dielectric_dependent_pbe0_with_vibrations": 9.208}, "cations": {"Al": {"anions_around": 4.333, "median_bond_angstrom": 1.776}, "P": {"anions_around": 4.0, "median_bond_angstrom": 1.531}}, "largest_force_left_ev_angstrom": 0.082, "structure_from_learned_potential": {"lattice_angstrom": [[12.401, 0.0, 0.0], [0.0, 12.401, 0.0], [0.0, 0.0, 12.401]], "sites_fractional": [["Al", 0.1066, 0.4485, 0.5243], ["O", 0.9311, 0.7675, 0.4493], ["Al", 0.3264, 0.081, 0.8095], ["O", 0.5933, 0.8716, 0.4315], ["O", 0.0102, 0.6682, 0.2677], ["O", 0.4923, 0.8622, 0.6089], ["O", 0.7906, 0.6786, 0.0166], ["P", 0.2273, 0.3508, 0.2468], ["O", 0.7212, 0.9907, 0.6001], ["Al", 0.996, 0.2438, 0.2841], ["O", 0.3645, 0.8089, 0.3041], ["O", 0.1089, 0.3128, 0.4959], ["O", 0.752, 0.2959, 0.6955], ["O", 0.7022, 0.5348, 0.8792], ["P", 0.4647, 0.2534, 0.0338], ["O", 0.9044, 0.9592, 0.5221], ["O", 0.1071, 0.6166, 0.1015], ["O", 0.5784, 0.6105, 0.7355], ["O", 0.2385, 0.5095, 0.953], ["O", 0.9085, 0.3667, 0.3092], ["O", 0.2435, 0.4395, 0.1659], ["O", 0.4636, 0.8053, 0.7955], ["O", 0.3964, 0.5955, 0.8652], ["O", 0.3358, 0.8593, 0.07], ["O", 0.0491, 0.2216, 0.8445], ["Al", 0.5052, 0.6781, 0.8381], ["P", 0.9951, 0.891, 0.7756], ["O", 0.2047, 0.0831, 0.7493], ["Al", 0.8592, 0.9875, 0.6544], ["P", 0.3511, 0.3149, 0.7347], ["O", 0.698, 0.181, 0.5177], ["O", 0.3252, 0.0079, 0.9326], ["P", 0.4134, 0.8777, 0.7112], ["O", 0.6255, 0.1384, 0.6983], ["O", 0.2403, 0.547, 0.7514], ["O", 0.3019, 0.841, 0.6831], ["P", 0.6514, 0.088, 0.5822], ["P", 0.6984, 0.5844, 0.7562], ["O", 0.1555, 0.9285, 0.0089], ["O", 0.7103, 0.2059, 0.8707], ["O", 0.3529, 0.4017, 0.8315], ["P", 0.309, 0.8697, 0.395], ["Al", 0.7212, 0.3235, 0.5589], ["O", 0.9461, 0.0068, 0.093], ["P", 0.477, 0.3508, 0.542], ["O", 0.5964, 0.6955, 0.9445], ["O", 0.1394, 0.1102, 0.4753], ["O", 0.3877, 0.2108, 0.7885], ["P", 0.8877, 0.1144, 0.0903], ["O", 0.1472, 0.668, 0.6269], ["Al", 0.0188, 0.9017, 0.0278], ["O", 0.2216, 0.5125, 0.4767], ["O", 0.9738, 0.8895, 0.8962], ["Al", 0.1926, 0.1491, 0.1466], ["P", 0.3247, 0.4959, 0.4078], ["P", 0.5905, 0.3837, 0.0921], ["P", 0.0725, 0.7119, 0.1704], ["P", 0.3045, 0.5166, 0.8529], ["Al", 0.1171, 0.0322, 0.3566], ["O", 0.5425, 0.0459, 0.5357], ["O", 0.1196, 0.1754, 0.029], ["P", 0.0595, 0.2001, 0.5046], ["P", 0.9815, 0.8809, 0.4676], ["Al", 0.2338, 0.5549, 0.0875], ["O", 0.2745, 0.0387, 0.1262], ["O", 0.3323, 0.6414, 0.1276], ["O", 0.2658, 0.7991, 0.4833], ["O", 0.0186, 0.1851, 0.6195], ["O", 0.0136, 0.9332, 0.3601], ["O", 0.9917, 0.5046, 0.4449], ["O", 0.0276, 0.3565, 0.0002], ["O", 0.2741, 0.2449, 0.2093], ["O", 0.9051, 0.1839, 0.189], ["O", 0.1, 0.8399, 0.7434], ["O", 0.9233, 0.1789, 0.9874], ["O", 0.9999, 0.7889, 0.1078], ["O", 0.7461, 0.6956, 0.807], ["O", 0.7667, 0.0974, 0.0705], ["P", 0.2733, 0.9586, 0.0324], ["O", 0.4532, 0.3605, 0.6698], ["O", 0.8218, 0.1085, 0.7332], ["P", 0.5139, 0.9235, 0.4991], ["O", 0.4202, 0.9957, 0.7396], ["O", 0.5433, 0.1599, 0.0102], ["O", 0.1711, 0.7749, 0.2105], ["O", 0.9952, 0.0131, 0.7342], ["O", 0.8895, 0.8598, 0.7174], ["O", 0.1079, 0.3383, 0.2729], ["O", 0.4459, 0.2464, 0.4977], ["O", 0.2508, 0.3175, 0.6728], ["O", 0.8237, 0.3886, 0.4893], ["O", 0.9697, 0.194, 0.4188], ["O", 0.2343, 0.9546, 0.3498], ["O", 0.0809, 0.8696, 0.5372], ["O", 0.4005, 0.9467, 0.4501], ["O", 0.5967, 0.3828, 0.5365], ["Al", 0.9397, 0.6437, 0.3828], ["P", 0.1164, 0.5863, 0.7153], ["O", 0.0754, 0.4863, 0.6544], ["O", 0.8305, 0.5517, 0.3623], ["O", 0.521, 0.3608, 0.9803], ["O", 0.2961, 0.3789, 0.3492], ["Al", 0.1785, 0.8057, 0.6176], ["O", 0.5035, 0.3008, 0.1506], ["P", 0.0376, 0.2444, 0.965], ["Al", 0.3111, 0.7668, 0.1765], ["P", 0.8833, 0.4451, 0.3975], ["Al", 0.6825, 0.1907, 0.0079], ["O", 0.7558, 0.5273, 0.6711], ["O", 0.5997, 0.4922, 0.1339], ["O", 0.3511, 0.2353, 0.0114], ["O", 0.0554, 0.6213, 0.8095], ["Al", 0.079, 0.1326, 0.739], ["O", 0.6929, 0.3154, 0.0752], ["O", 0.4153, 0.4523, 0.4948], ["P", 0.7143, 0.6574, 0.9312], ["P", 0.7339, 0.1899, 0.7539], ["O", 0.0976, 0.1253, 0.2523]]}, "structure_after_r2scan": {"lattice_angstrom": [[13.12, 0.08, 0.003], [0.08, 12.268, -0.134], [0.003, -0.134, 11.71]], "sites_fractional": [["Al", 0.088, 0.4667, 0.5306], ["O", 0.9224, 0.7798, 0.4019], ["Al", 0.3109, 0.1003, 0.8213], ["O", 0.5771, 0.8861, 0.4264], ["O", 0.0431, 0.6318, 0.2704], ["O", 0.4817, 0.8798, 0.6139], ["O", 0.7527, 0.6058, 0.0291], ["P", 0.2207, 0.3559, 0.2635], ["O", 0.729, 0.013, 0.564], ["Al", 0.9975, 0.2562, 0.2659], ["O", 0.3601, 0.8342, 0.3062], ["O", 0.1064, 0.3279, 0.5355], ["O", 0.7532, 0.3063, 0.7023], ["O", 0.6483, 0.5001, 0.8637], ["P", 0.4782, 0.1981, 0.9891], ["O", 0.9195, 0.9625, 0.5036], ["O", 0.143, 0.6008, 0.0926], ["O", 0.5587, 0.6159, 0.7172], ["O", 0.285, 0.4775, 0.9689], ["O", 0.9111, 0.3741, 0.2944], ["O", 0.2606, 0.4628, 0.2235], ["O", 0.4587, 0.8179, 0.8067], ["O", 0.3846, 0.6027, 0.8463], ["O", 0.3159, 0.856, 0.0602], ["O", 0.0211, 0.2651, 0.8813], ["Al", 0.4917, 0.6847, 0.8337], ["P", 0.0089, 0.9262, 0.792], ["O", 0.2043, 0.1638, 0.7697], ["Al", 0.854, 0.0012, 0.6265], ["P", 0.3889, 0.3229, 0.6933], ["O", 0.6794, 0.2118, 0.5182], ["O", 0.2663, 0.9888, 0.9085], ["P", 0.404, 0.8911, 0.7218], ["O", 0.6457, 0.1381, 0.7092], ["O", 0.2266, 0.5182, 0.7646], ["O", 0.3014, 0.8496, 0.6918], ["P", 0.6536, 0.107, 0.5753], ["P", 0.6613, 0.562, 0.7443], ["O", 0.139, 0.9365, 0.0581], ["O", 0.7395, 0.2018, 0.8828], ["O", 0.3719, 0.4024, 0.7968], ["P", 0.3091, 0.9084, 0.3947], ["Al", 0.7179, 0.3645, 0.5673], ["O", 0.929, 0.9709, 0.1188], ["P", 0.5032, 0.3644, 0.4964], ["O", 0.5818, 0.6793, 0.9453], ["O", 0.1361, 0.1252, 0.4881], ["O", 0.3946, 0.2095, 0.726], ["P", 0.8833, 0.0849, 0.1163], ["O", 0.1837, 0.6813, 0.6491], ["Al", 0.0175, 0.8832, 0.0461], ["O", 0.2198, 0.4997, 0.4911], ["O", 0.988, 0.8687, 0.9033], ["Al", 0.1926, 0.1481, 0.1431], ["P", 0.3015, 0.4136, 0.4838], ["P", 0.5587, 0.3481, 0.0713], ["P", 0.0968, 0.6888, 0.1717], ["P", 0.3138, 0.5077, 0.85], ["Al", 0.1218, 0.0483, 0.3597], ["O", 0.5451, 0.0626, 0.5461], ["O", 0.126, 0.1641, 0.0157], ["P", 0.057, 0.2147, 0.5207], ["P", 0.9891, 0.8741, 0.4497], ["Al", 0.2685, 0.549, 0.1042], ["O", 0.2842, 0.0497, 0.1135], ["O", 0.3543, 0.6461, 0.1337], ["O", 0.2531, 0.8501, 0.4863], ["O", 0.0139, 0.189, 0.6383], ["O", 0.0441, 0.9333, 0.3539], ["O", 0.9824, 0.5113, 0.4459], ["O", 0.0098, 0.3022, 0.1056], ["O", 0.2587, 0.2651, 0.1851], ["O", 0.8996, 0.155, 0.2211], ["O", 0.1049, 0.8845, 0.7324], ["O", 0.9329, 0.1413, 0.0086], ["O", 0.0166, 0.7578, 0.1117], ["O", 0.7298, 0.6513, 0.8082], ["O", 0.7697, 0.0797, 0.0854], ["P", 0.252, 0.9562, 0.0311], ["O", 0.4897, 0.3637, 0.6371], ["O", 0.8353, 0.12, 0.7161], ["P", 0.5068, 0.9433, 0.5019], ["O", 0.4053, 0.0101, 0.7551], ["O", 0.5642, 0.1131, 0.9866], ["O", 0.1818, 0.7598, 0.2214], ["O", 0.0211, 0.0478, 0.8174], ["O", 0.9109, 0.911, 0.7198], ["O", 0.1106, 0.3538, 0.2964], ["O", 0.4721, 0.2627, 0.4424], ["O", 0.3039, 0.3479, 0.5993], ["O", 0.8226, 0.3987, 0.4833], ["O", 0.9801, 0.2189, 0.4238], ["O", 0.2458, 0.997, 0.3401], ["O", 0.0637, 0.8219, 0.5303], ["O", 0.3994, 0.9784, 0.4545], ["O", 0.6064, 0.4133, 0.4858], ["Al", 0.9419, 0.6451, 0.3612], ["P", 0.1311, 0.608, 0.7336], ["O", 0.0656, 0.5284, 0.6618], ["O", 0.835, 0.5594, 0.3464], ["O", 0.5256, 0.3083, 0.9388], ["O", 0.2832, 0.3332, 0.3836], ["Al", 0.1792, 0.8225, 0.6188], ["O", 0.4756, 0.255, 0.1135], ["P", 0.0248, 0.2265, 0.0038], ["Al", 0.3123, 0.7704, 0.1793], ["P", 0.8818, 0.4516, 0.3887], ["Al", 0.6893, 0.167, 0.0144], ["O", 0.7094, 0.499, 0.6494], ["O", 0.5379, 0.4603, 0.1044], ["O", 0.3783, 0.1678, 0.9418], ["O", 0.0891, 0.652, 0.8399], ["Al", 0.0752, 0.169, 0.7742], ["O", 0.6629, 0.293, 0.0879], ["O", 0.4126, 0.459, 0.4736], ["P", 0.6824, 0.6142, 0.9352], ["P", 0.7496, 0.1952, 0.7553], ["O", 0.0995, 0.1385, 0.2491]]}, "run_times": ["r²SCAN and HSE06 on the channel's crystal in our DFT code (4 atoms): 11 s on 16 vCPUs (Intel Xeon).", "melt, quench and vibrations of the glass with PET-MAD, 6 runs (118 atoms): 1,364 to 1,932 s each on 4 vCPUs (AMD EPYC, Intel Xeon).", "r²SCAN relaxation of the glass in our DFT code, 6 runs (118 atoms): 126 to 935 s each on 16 vCPUs (AMD EPYC, Intel Xeon).", "levels of the glass in our DFT code, once with HSE06 and twice with dielectric-dependent PBE0, 6 runs (118 atoms): 244 to 458 s each on 16 vCPUs (AMD EPYC, Intel Xeon).", "melt and quench of the insulator on the channel with PET-MAD, 10 runs (301 atoms): 722 to 1,872 s each on 16 vCPUs (AMD EPYC, Intel Xeon).", "r²SCAN relaxation of the stack in our DFT code, 10 runs (391 atoms): 508 to 863 s each on 16 vCPUs (AMD EPYC, Intel Xeon)."]}